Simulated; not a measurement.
{"formula": "ScNi2In", "space_group": "P6_3/mmc", "property": "relaxed structure and formation energy", "method": {"name": "r²SCAN", "program": "dft", "known_error": "On alloys and other crystals with few anions or none in our tests, it missed measured formation enthalpies by 0.05 eV per atom and volumes by 1.5% on average. Its competing phases and elements may have used any of our builds. Put on one zero, their energies agreed within 0.13 meV per atom in nine of ten, but about one magnetic run in fifty ended in another state."}, "notes": ["A learned potential took the relaxation's first steps, and DFT finished it. No distortion of lower symmetry was looked for, except any that an order of spins or orbitals brings, so the crystal may be unstable against one.", "The hull is built from a list of measured and predicted phases of these elements, in the same method. Most of those were relaxed by a learned potential and then loosely by DFT, which in a few left the potential's cell as it was.", "In our tests the cohesive energies of 22 transition metals missed by 0.4 eV per atom on average, and a compound carries its elements' errors in proportion.", "The states at the Fermi level are averaged over about 0.1 eV.", "The formation energy is relative to hcp Sc (ferromagnetic in r²SCAN, unlike the real metal; the moments lower that metal by about 40 meV per Sc atom), ferromagnetic fcc Ni and tetragonal In."], "structure": {"cell": {"a": 4.306, "c": 7.882}, "sites": [["Sc", "2c", "1/3", "2/3", 0.25], ["Ni", "4f", "1/3", "2/3", 0.5911], ["In", "2a", 0, 0, 0]], "relaxed_in": "r²SCAN", "before_relaxation": {"source": "a calculated one from the Open Quantum Materials Database", "space_group": "P6_3/mmc", "cell": {"a": 4.349, "c": 7.883}, "sites": [["Sc", "2c", "1/3", "2/3", 0.25], ["Ni", "4f", "1/3", "2/3", 0.591], ["In", "2a", 0, 0, 0]]}}, "values": {"formation_energy_eV_per_atom": -0.407, "energy_above_hull_meV_per_atom": 58, "cohesive_energy_eV_per_atom": 4.34, "band_gap_eV": 0.0, "states_at_fermi_level_per_eV_per_atom": 0.77, "unenhanced_sommerfeld_coefficient_mJ_per_K2_per_mol_of_atoms": 1.82, "density_g_per_cm3": 7.27, "volume_Å3_per_atom": 15.82, "magnetic_order": "none", "dimensions_of_bonding": 3, "is_polar": false, "nearest_neighbours_Å": {"Ni–Ni": 2.5, "Ni–In": 2.59, "Sc–Ni": 2.69}, "neighbours": {"Sc": "8 Ni (2 at 2.69 and 6 at 2.78 Å) and 6 In at 3.17 Å", "Ni": "4 Ni (1 at 2.50 and 3 at 2.87 Å), 3 In at 2.59 Å and 4 Sc (1 at 2.69 and 3 at 2.78 Å)", "In": "6 Ni at 2.59 Å and 6 Sc at 3.17 Å"}, "shortest_distances_of_other_pairs_Å": {"In–In": 3.94}, "lowest_mixture_of_other_formulas": [{"formula": "Sc3Ni2In4", "space_group": "P-6", "share_of_atoms": 0.375, "formation_energy_eV_per_atom": -0.542, "structure_is_from": "our own calculations"}, {"formula": "ScNi4In", "space_group": "F-43m", "share_of_atoms": 0.375, "formation_energy_eV_per_atom": -0.4, "structure_is_from": "the Materials Project"}, {"formula": "Sc3Ni8In", "space_group": "R3m", "share_of_atoms": 0.25, "formation_energy_eV_per_atom": -0.445, "structure_is_from": "Alexandria"}], "energy_above_that_mixture_meV_per_atom": 58}, "notes_on_the_results": {"notes": ["Another structure of this formula, one from the Materials Project in space group Fm-3m, lies 51 meV per atom below the crystal. That structure has a formation energy of −0.457 eV per atom and 15.0 Å³ per atom, and is listed with 4 atoms in its primitive cell. On its own mesh of k-points, that structure's gap is zero in r²SCAN. The Materials Project or the COD lists a sample in that space group.", "No lower state came from starting with parallel or opposed spins."]}, "run_times": {"relaxation_and_ground_state": ["The learned potential PET-OMat, first guess at the structure, which DFT may not use (8 atoms): 10 s on 4 vCPUs (AMD EPYC).", "r²SCAN single point, 9 runs (8 atoms): from 8 s (320 k-points, spin-polarised, light settings) to 26 s (1,008 k-points) on 4 vCPUs, summing to 2.0 min.", "r²SCAN single point, 2 runs (16 atoms, 160 k-points, spin-polarised, light settings): 8 to 12 s each on 16 vCPUs.", "r²SCAN relaxation (8 atoms, 405 k-points, 5 steps): 12 s on 4 vCPUs (AMD EPYC).", "r²SCAN single point with band energies (8 atoms, 405 k-points, bands at 155 k-points): 29 s on 4 vCPUs (Intel Xeon).", "Together these used 17 vCPU-minutes."]}}